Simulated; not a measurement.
{"formula": "EuGdH4", "space_group": "P4/mmm", "property": "magnetic ground state among collinear orders", "method": {"name": "r²SCAN", "program": "dft", "known_error": "On compounds whose moments are Eu's in our tests, it told rightly whether a magnet has a net moment or is an antiferromagnet in 40 of 65, gave a net moment to 25 of the 51 antiferromagnets, and gave moments to all 6 that have no magnetic order. Its competing phases and elements may have used any of our builds. Put on one zero, their energies agreed within 0.13 meV per atom in nine of ten, but about one magnetic run in fifty ended in another state."}, "notes": ["The moments are spins alone, and a site's is that within a sphere whose radius is about 0.4 of its atom's shortest bond.", "The polarisation is averaged over about 0.1 eV.", "Eu's filled 4f levels lie too high, and can add states of one spin at the Fermi level, so the polarisation may be far too large.", "r²SCAN puts Eu's filled 4f levels too high, which narrows the gap of a compound of divalent Eu or closes it, and its volume can be 5% too small.", "r²SCAN can choose the wrong magnetic order in a metal."], "caution": "Some of these results are doubtful; see the notes after them.", "values": {"magnetic_order": "ferromagnetic", "kind_of_order_is_decided_in_this_method": true, "net_moment_μB_per_formula_unit": 14.61, "magnetisation_T": 2.12, "site_moments_μB": {"Eu": 6.58, "Gd": 6.96}, "spin_polarisation_at_fermi_level_percent": 54, "list_of_orders": [{"order": "parallel spins", "energy_meV_per_magnetic_atom": 0}, {"order": "spins opposed in none of the Eu–Eu pairs at 3.83 Å, none of the Gd–Gd pairs at 3.83 Å, half of the Eu–Gd pairs at 3.85 Å and all of the Eu–Eu pairs at 5.48 Å", "energy_meV_per_magnetic_atom": 14.6}, {"order": "spins opposed in 1/4 of the Eu–Eu pairs at 3.83 Å, 1/4 of the Gd–Gd pairs at 3.83 Å, 1/4 of the Eu–Gd pairs at 3.85 Å and half of the Eu–Eu pairs at 5.48 Å", "energy_meV_per_magnetic_atom": 15.2}, {"order": "spins opposed in all of the Eu–Eu pairs at 3.83 Å, none of the Gd–Gd pairs at 3.83 Å, half of the Eu–Gd pairs at 3.85 Å and none of the Eu–Eu pairs at 5.48 Å", "energy_meV_per_magnetic_atom": 38}, {"order": "Eu opposed to Gd (spins opposed in none of the Eu–Eu pairs at 3.83 Å, none of the Gd–Gd pairs at 3.83 Å, all of the Eu–Gd pairs at 3.85 Å and none of the Eu–Eu pairs at 5.48 Å)", "energy_meV_per_magnetic_atom": 50}]}, "structure": {"cell": {"a": 3.827, "c": 5.48}, "sites": [["Eu", "1a", 0, 0, 0], ["Gd", "1d", 0.5, 0.5, 0.5], ["H", "4i", 0, 0.5, 0.2672]], "relaxed_in": "r²SCAN", "starting_structure": "a calculated one, made by putting other elements into a structure from the Materials Project or the Crystallography Open Database and relaxing it with the learned potential PET-OMat"}, "ground_state": {"method": "r²SCAN", "program": "dft", "energy_above_hull_meV_per_atom": 18}, "notes_on_the_results": {"notes": ["By their coarse meshes of k-points, the list's energies can be several meV off.", "This is the lowest state found from ten collinear starts. The list's distances and energies, per Eu or Gd atom, are from rougher runs with fewer k-points, on the structure relaxed from parallel spins. With the two compared states relaxed and with the full k-points, the best other state lies 12.5 meV per Eu or Gd atom higher. The list leaves out further states, from +27 up."]}}